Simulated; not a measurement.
{"formula": "Ba2SiSe5", "space_group": "Cm", "property": "dielectric response", "method": {"name": "r²SCAN perturbation theory for the field, and r²SCAN+rVV10 finite displacements for the vibrations, at 0 K", "program": "dft", "known_error": "In our tests against measurements, in r²SCAN, electronic permittivities of main-group and closed-shell compounds were typically 4% too high (65 crystals), and static ones under 20 were 4% off (85, mostly measured at room temperature)."}, "notes": ["In our tests on crystals that have gaps under 1.5 eV and no Pb or Bi, the electronic permittivity was up to 40% off.", "The indices and the reflectance, at normal incidence, hold well below the gap and above the vibrations, and the polarisability is by Clausius and Mossotti's relation. A single permittivity is a mean over directions, and the single index and the reflectance follow from the mean electronic permittivity. The principal indices are listed lowest first, and the birefringence is their spread.", "Tensors have x along a and y in the plane of a and b, and a Born tensor is that of the atom at its site's listed position, with a row for each direction of the field. An element's sites are numbered in the structure's order.", "The listed frequencies are harmonic, at Γ and transverse, with each degenerate set given once. Stability away from Γ wasn't calculated.", "The static permittivity is for a cell that keeps its shape, so it leaves out any part from a piezoelectric strain.", "The remaining notes are on the crystal's structure and ground state.", "The gap in r²SCAN+rVV10 is typically 20 to 30% too narrow, by our tests."], "caution": "Some of these results are doubtful; see the notes after them.", "values": {"static_permittivity": 13.0, "electronic_permittivity": 5.62, "ionic_permittivity": 7.36, "refractive_index": 2.37, "principal_refractive_indices": [2.313, 2.38, 2.42], "birefringence": 0.107, "reflectance_below_the_gap": 0.165, "electronic_polarisability_Å3_per_formula_unit": 35.1, "static_permittivity_tensor": [[11.6, 0, -0.4], [0, 12.9, 0], [-0.4, 0, 14.5]], "electronic_permittivity_tensor": [[5.42, 0, 0.17], [0, 5.66, 0], [0.17, 0, 5.79]], "born_charges_e": [{"site": "Ba", "mean": 2.81, "tensor": [[2.84, 0.04, 0.05], [-0.04, 2.88, -0.14], [0.09, -0.19, 2.73]]}, {"site": "Si", "mean": 2.21, "tensor": [[2.2, 0, -0.13], [0, 2.47, 0], [0.66, 0, 1.97]]}, {"site": "Se1", "mean": -1.81, "tensor": [[-1.62, 0, 0.26], [0, -1.96, 0], [0.16, 0, -1.86]]}, {"site": "Se2", "mean": -1.15, "tensor": [[-1.21, 0, 0.34], [0, -1.04, 0], [-0.3, 0, -1.19]]}, {"site": "Se3", "mean": -1.16, "tensor": [[-1.73, 0, -0.09], [0, -1.6, 0], [-0.16, 0, -0.15]]}, {"site": "Se4", "mean": -1.86, "tensor": [[-1.66, -0.24, -0.24], [-0.48, -1.82, -0.16], [-0.26, -0.39, -2.11]]}], "infrared_active_frequencies_cm-1": [36, 48, 56, 59, 65, 67, 87, 88, 88, 102, 109, 115, 118, 135, 152, 162, 228, 266, 362, 446, 464], "permittivity_that_each_adds": [0.72, 1.39, 0.48, 0.1, 1.28, 0.0, 0.1, 0.06, 1.52, 0.07, 0.8, 0.1, 0.16, 0.15, 0.06, 0.04, 0.01, 0.01, 0.13, 0.07, 0.09], "other_optical_frequencies_cm-1": [], "highest_polar_longitudinal_frequency_cm-1": 476}, "structure": {"cell": {"a": 8.641, "b": 10.476, "c": 7.072, "beta": 130.83}, "sites": [["Ba", "4b", 0, 0.2386, 0], ["Si", "2a", 0.1304, 0, 0.6521], ["Se", "2a", 0.3118, 0, 0.0674], ["Se", "2a", 0.3474, 0, 0.5579], ["Se", "2a", 0.6891, 0, 0.9431], ["Se", "4b", 0.4771, 0.3085, 0.5077]], "relaxed_in": "r²SCAN+rVV10", "starting_structure": "a calculated one from the Alexandria database"}, "ground_state": {"method": "r²SCAN+rVV10", "program": "dft", "energy_above_hull_meV_per_atom": 88, "magnetic_order": "none"}, "notes_on_the_results": {"notes": ["The least direct gap is only 1.23 eV in r²SCAN+rVV10, whose gaps are usually too narrow, so the electronic permittivity and the figures that grow with it may be too large. In our tests r²SCAN's ε∞ was 7% above measurement in GaAs, but 29% in Cu₂O, whose band edge has d states.", "Of the 7.36 that the ions add to the mean permittivity, 1.52 comes from the vibration at 88 cm⁻¹ (kinetic energy 52% Ba and 45% Se), 1.39 from that at 48 cm⁻¹ (49% Ba and 49% Se) and 1.28 from that at 65 cm⁻¹ (51% Ba and 45% Se). The lowest vibration that adds 0.1 or more is at 36 cm⁻¹ (54% Ba and 46% Se), and adds 0.72. The polar vibrations' mean frequency, weighted by what each adds and taken over inverse squares, is 61 cm⁻¹.", "The lowest optical vibration's kinetic energy is 54% Ba and 46% Se, and the highest one's 85% Si and 15% Se."]}, "run_times": {"this_property": ["r²SCAN+rVV10 finite-difference Γ-point phonons with their ground state (8 atoms, 90 k-points): 3.2 min on 16 vCPUs (Intel Xeon).", "r²SCAN DFPT permittivity and Born charges with their ground state (8 atoms, 90 k-points, further k-points of its own for the field's response): 50 s on 16 vCPUs (Intel Xeon).", "Together these used 65 vCPU-minutes."]}}